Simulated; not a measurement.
{"formula": "CaIrCuGe2", "space_group": "I-4m2", "property": "electric field gradients and quadrupole couplings", "method": {"name": "r²SCAN", "program": "dft", "known_error": "These runs use's own PAW data, which differ from the ground state's."}, "notes": ["The gradients are for atoms at rest. Vzz is the tensor's principal value of largest size. A coupling is the size of eQVzz/h, for the isotope's tabulated quadrupole moment Q (Stone, IAEA, INDC(NDS)-0833, 2021).", "Spin–orbit coupling is left out, which can move the gradients at and beside Ir. In our tests it moved some heavy elements' by next to nothing, and Bi's in Bi₂Se₃ by over half."], "caution": "Some of these results are doubtful; see the notes after them.", "structure": {"cell": {"a": 4.136, "c": 10.357}, "sites": [["Ca", "2a", 0, 0, 0], ["Ir", "2c", 0, 0.5, 0.25], ["Cu", "2d", 0, 0.5, 0.75], ["Ge", "4e", 0, 0, 0.3761]], "relaxed_in": "r²SCAN", "starting_structure": "a calculated one from the Alexandria database"}, "values": {"sites": {"Ca": {"Vzz_1e21_V_per_m2": -1.11, "asymmetry": 0.0, "isotope": "43Ca", "quadrupole_coupling_size_MHz": 1.1, "highest_NQR_line_MHz": 0.235}, "Ir": {"Vzz_1e21_V_per_m2": -12.1, "asymmetry": 0.0, "Vzz_axis": "along c", "isotope": "191Ir", "quadrupole_coupling_size_MHz": 238, "highest_NQR_line_MHz": 119}, "Cu": {"Vzz_1e21_V_per_m2": 2.86, "asymmetry": 0.0, "isotope": "63Cu", "quadrupole_coupling_size_MHz": 15.2, "highest_NQR_line_MHz": 7.6}, "Ge": {"Vzz_1e21_V_per_m2": -6.72, "asymmetry": 0.46, "isotope": "73Ge", "quadrupole_coupling_size_MHz": 31.8, "highest_NQR_line_MHz": 5.22}}}, "ground_state": {"method": "r²SCAN", "program": "dft", "energy_above_hull_meV_per_atom": 76, "magnetic_order": "none"}, "notes_on_the_results": {"notes": ["By Löwdin's projections in the DFT code, Ir's d orbitals hold 8.17 electrons, and dxy + dx²−y² − (dxz + dyz)/2 − dz² is −0.10, with z along the axis of Vzz. These counts move charge from anions to cations, so they compare only between sites with like neighbours, and to about 0.03 electron. A positive imbalance makes Vzz more positive, but uneven p orbitals, which aren't counted, often outweigh it.", "The gradient at Ir is less sure than the known error says.", "At Ca, Cu and Ge, a coarser mesh of k-points may change the gradient by up to a quarter, or by 0.04 × 10²¹ V/m² where it is small."]}, "run_times": {"this_property": ["r²SCAN single point with electric field gradients (5 atoms, 4,608 k-points): 1.9 min on 4 vCPUs (Intel Xeon).", "r²SCAN single point with electric field gradients on a coarser k-mesh as a check (5 atoms, 2,025 k-points): 28 s on 4 vCPUs (Intel Xeon).", "r²SCAN single point (5 atoms, 972 k-points): 10 s on 4 vCPUs (AMD EPYC).", "Together these used 10 vCPU-minutes."]}}